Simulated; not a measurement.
{"property": "binding energies and charge levels of a defect pair", "host": "wurtzite AlN", "formula": "AlN", "space_group": "P6_3mc", "defect": "O on a site of N next to Ti on a site of Al", "symbol": "O_N–Ti_Al", "method": "The defects' values and the gaps are calculated by DFT, and not measured. The main ones are the hybrid HSE06's, with PBE0's and r²SCAN's beside them where those were obtained. The program is the DFT code, a plane-wave PAW code, at 420 eV, with one mean-value k-point in each supercell. In every functional the cell is held at r²SCAN's lattice, and the host's sites and the distances between them are r²SCAN's. At each charge r²SCAN relaxed many starts in the small cell (sites, bonds made or broken, spins and random moves), and the best of those in the main cell. HSE06 then relaxed the best few at the charges that might be stable, with further starts where a carrier might settle on one atom. PBE0, whose gap is wider, relaxed HSE06's lowest states again. Charged cells have Kumagai and Oba's correction (Phys. Rev. B 89, 195205), by our own code, with the static permittivity. Band edges are the perfect crystal's in the same functional, a hybrid's from a coarse mesh plus r²SCAN's change to a fine one, and they aren't shifted to the measured gap. As a check of the size, r²SCAN's lowest structures were relaxed again in the large cell. There is no spin–orbit coupling, dispersion term or vibrational energy. Each run's spin is collinear and fixed. Open shells with no net spin were tried only on dangling bonds in a covalent crystal, or where some moments had turned over by themselves. Holes on separate anions were mostly tried only with parallel spins, so their net spin is undecided.", "known_error": "Against 60 measured levels of pairs, most of them in Si and none a deep one in an oxide, this method's HSE06 missed by 0.09 eV on average and by at most 0.42, so close levels or spins may be in the wrong order, and 14 of the 60 came out metastable or at or beyond a band's edge. Against 18 measured binding energies HSE06 missed by 0.21 eV on average and by at most 0.74, nearly always binding too strongly. Other functionals' values weren't checked against measurements. Levels in wide-gap oxides and nitrides are probably less sure, since they move with the share of exact exchange. The large cell moved about 95% of r²SCAN's levels and bindings by 0.09 eV or less, though it tends to move a layered host's further. Searching 61 defects again, with three times the random moves, found a lower state in HSE06 for 5 of them, by 0.2 to 0.5 eV, and at 7 of 183 stable charges.", "definitions": "The two parts are nearest neighbours of their kinds of site, and an interstitial lies beside its partner or on an atom beside it. A binding energy is the separate parts' energy less the pair's, so it's positive where they attract. At a fixed charge the parts share it in the cheapest way that their counted states allow, which may leave a hole (h⁺) or an electron (e⁻) to the crystal. At a given Fermi level each has its own stable charge, and electrons come and go at that level. A neutral defect is the lowest of its neutral state and its charged ones with their carriers given to the crystal, at the band's edge or self-trapped. Each charge has the lowest sites, shape and spin that were found for it, so a level may join states on unlike sites. Levels are thermodynamic. Stable charges, structures and unlabelled values are HSE06's. A level at or just beyond an edge is of a localised state, and may lie inside the real gap, above all where HSE06's is too narrow. Another functional's values are for the same charges, from its own valence band, and may lie outside its own gap. They're left out where no such state was obtained in it, or its lowest isn't counted. A state isn't counted if a carrier has over 30% of its weight spread on the far half of the atoms, so shallow, hydrogen-like levels are missing, and such a donor or acceptor shows as charged across the gap. Nor is one in which the host breaks down at an extreme charge, by joining its anions with more holes than the parts bring or by further atoms leaving their sites, though most that have a milder charge's shape do count, as do most pairs with v_O at +2. Such states weren't searched in full. A state's energy is its cell's less the perfect cell's, with its electrons exchanged at the valence band's top and no reservoir for its atoms. Its nearest atoms are in Å from its middle. An atom's moment is the spin in its share of the cell, which can be a neighbour's dangling bond's. A small v is a vacancy.", "notes_with_values_in_HSE06_unless_they_name_another_method": [], "band_gap_eV": {"HSE06": 5.6, "PBE0": 6.32, "r2SCAN": 4.88}, "binding_energies": {"at_fixed_charge": [{"reaction": "O_N(+1) + Ti_Al(+1) → O_N–Ti_Al(+2)", "binding_eV": {"HSE06": -0.76, "PBE0": -0.76, "r2SCAN": -0.75, "r2SCAN_in_the_large_cell": -0.74}}, {"reaction": "O_N(+1) + Ti_Al(0) → O_N–Ti_Al(+1)", "binding_eV": {"HSE06": 0.3, "PBE0": 0.3, "r2SCAN": 0.31, "r2SCAN_in_the_large_cell": 0.32}}, {"reaction": "O_N(+1) + Ti_Al(-1) → O_N–Ti_Al(0)", "binding_eV": {"HSE06": 1.21, "PBE0": 1.21, "r2SCAN": 1.19, "r2SCAN_in_the_large_cell": 1.18}}, {"reaction": "O_N(0) + Ti_Al(-1) → O_N–Ti_Al(-1)", "binding_eV": {"HSE06": 1.23, "PBE0": 1.23, "r2SCAN": 1.28, "r2SCAN_in_the_large_cell": 1.25}}], "by_fermi_level_in_HSE06": [{"fermi_level": "the valence band's top", "reaction": "O_N(+1) + Ti_Al(+1) → O_N–Ti_Al(+2)", "binding_eV": {"HSE06": -0.76}}, {"fermi_level": "mid-gap", "reaction": "O_N(+1) + Ti_Al(+1) + e⁻ → O_N–Ti_Al(+1)", "binding_eV": {"HSE06": -0.46}}, {"fermi_level": "the conduction band's bottom", "reaction": "O_N(-1) + Ti_Al(-1) → O_N–Ti_Al(-1) + e⁻", "binding_eV": {"HSE06": 0.61}}], "between_neutral_defects_in_HSE06": {"binding_eV": {"HSE06": 1.57}, "with_their_carriers_in_the_crystal": []}, "further_apart_in_r2SCAN": {"charge": 2, "about": "Some pairings beyond nearest neighbours, on the nearest pair's kinds of site, each relaxed once at its spin, with no search. A negative energy means that it's bound more strongly.", "pairings": [{"sites_apart_Å": 3.08, "energy_above_the_nearest_pair_eV": {"r2SCAN": -0.16}}, {"sites_apart_Å": 3.64, "energy_above_the_nearest_pair_eV": {"r2SCAN": -0.3}}, {"sites_apart_Å": 3.64, "energy_above_the_nearest_pair_eV": {"r2SCAN": -0.28}}, {"sites_apart_Å": 4.37, "energy_above_the_nearest_pair_eV": {"r2SCAN": -0.36}}, {"sites_apart_Å": 4.37, "energy_above_the_nearest_pair_eV": {"r2SCAN": -0.34}}]}}, "stable_charges_in_HSE06": [2, 1, 0, -1], "charge_transition_levels": [{"transition": "(+2/+1)", "above_valence_band_eV": {"HSE06": 2.5, "PBE0": 2.87, "r2SCAN": 2.19, "r2SCAN_in_the_large_cell": 2.19}, "below_conduction_band_in_HSE06_eV": 3.1}, {"transition": "(+1/0)", "above_valence_band_eV": {"HSE06": 4.05, "PBE0": 4.42, "r2SCAN": 3.51, "r2SCAN_in_the_large_cell": 3.52}, "below_conduction_band_in_HSE06_eV": 1.55}, {"transition": "(0/-1)", "above_valence_band_eV": {"HSE06": 5.29, "PBE0": 5.67, "r2SCAN": 4.61, "r2SCAN_in_the_large_cell": 4.62}, "below_conduction_band_in_HSE06_eV": 0.31}], "levels_at_or_just_beyond_an_edge_in_HSE06": [{"transition": "(-1/-2)", "above_valence_band_eV": {"HSE06": 5.62, "PBE0": 5.99, "r2SCAN": 5.05, "r2SCAN_in_the_large_cell": 5.01}, "below_conduction_band_in_HSE06_eV": -0.02, "below_conduction_band_in_PBE0_eV": 0.33}], "parts_alone": {"O_N": {"stable_charges_in_HSE06": [1, -1], "charge_transition_levels": [{"transition": "(+1/-1)", "above_valence_band_eV": {"HSE06": 5.14, "PBE0": 5.52, "r2SCAN": 4.61, "r2SCAN_in_the_large_cell": 4.62}, "below_conduction_band_in_HSE06_eV": 0.46}], "levels_of_metastable_charges_between": [{"transition": "(+1/0)", "above_valence_band_eV": {"HSE06": 5.31, "PBE0": 5.69, "r2SCAN": 4.69, "r2SCAN_in_the_large_cell": 4.69}, "below_conduction_band_in_HSE06_eV": 0.29}, {"transition": "(0/-1)", "above_valence_band_eV": {"HSE06": 4.97, "PBE0": 5.35, "r2SCAN": 4.53, "r2SCAN_in_the_large_cell": 4.54}, "below_conduction_band_in_HSE06_eV": 0.62}]}, "Ti_Al": {"stable_charges_in_HSE06": [1, 0, -1], "charge_transition_levels": [{"transition": "(+1/0)", "above_valence_band_eV": {"HSE06": 3.56, "PBE0": 3.93, "r2SCAN": 3.25, "r2SCAN_in_the_large_cell": 3.25}, "below_conduction_band_in_HSE06_eV": 2.04}, {"transition": "(0/-1)", "above_valence_band_eV": {"HSE06": 4.95, "PBE0": 5.33, "r2SCAN": 4.4, "r2SCAN_in_the_large_cell": 4.38}, "below_conduction_band_in_HSE06_eV": 0.65}]}}, "states": [{"method": "HSE06", "charge": 2, "stable_for_fermi_levels_eV": [0.0, 2.5], "net_spin_μB": 0, "structure": "One O lies on a 4-fold site of N, with 3 Al at 1.96 to 1.99 Å and 1 Ti at 1.98 Å. One Ti lies on a 4-fold site of Al, with 3 N at 1.87 to 1.89 Å and 1 O at 1.98 Å. Those two atoms are 1.98 Å apart.", "energy_eV": {"HSE06": -2148.546}, "of_which_Kumagai_Oba_correction_eV": 0.971, "nearest_atoms": ["O 0.00 -0.95 -0.29", "Ti 0.00 0.95 0.29", "N -1.56 1.85 -0.25", "N 1.56 1.85 -0.25", "N 0.00 0.94 2.18", "Al -1.63 -1.82 0.36", "Al 1.63 -1.82 0.36", "Al 0.00 -0.89 -2.28"], "next_state_found": {"method": "HSE06", "higher_by_eV": {"HSE06": 0.08}, "net_spin_μB": 0, "structure": "One Ti lies on a 4-fold site of Al, with 3 N at 1.87 to 1.88 Å and 1 O at 2.00 Å. One O lies on a 4-fold site of N, with 3 Al at 1.98 Å and 1 Ti at 2.00 Å. Those two atoms are 2.00 Å apart."}}, {"method": "HSE06", "charge": 1, "stable_for_fermi_levels_eV": [2.5, 4.05], "net_spin_μB": 1, "structure": "One O lies on a 4-fold site of N, with 3 Al at 1.90 to 1.93 Å and 1 Ti at 2.09 Å. One Ti lies on a 4-fold site of Al, with 3 N at 1.93 to 2.07 Å and 1 O at 2.09 Å. Those two atoms are 2.09 Å apart. Its largest moments, in μB, are 0.88 on Ti.", "energy_eV": {"HSE06": -2146.046}, "of_which_Kumagai_Oba_correction_eV": 0.283, "nearest_atoms": ["O 0.00 -1.02 -0.25", "Ti 0.00 1.02 0.25", "Al 1.61 -1.79 0.42", "Al -1.61 -1.79 0.42", "Al 0.00 -0.88 -2.17", "N -1.65 1.91 -0.21", "N 1.66 1.91 -0.21", "N 0.00 0.96 2.32"], "next_state_found": {"method": "HSE06", "higher_by_eV": {"HSE06": 0.08}, "net_spin_μB": 1, "structure": "One Ti lies on a 4-fold site of Al, with 3 N at 1.93 to 2.01 Å and 1 O at 2.17 Å. One O lies on a 4-fold site of N, with 3 Al at 1.92 Å and 1 Ti at 2.17 Å. Those two atoms are 2.17 Å apart. Its largest moments, in μB, are 0.87 on Ti."}}, {"method": "HSE06", "charge": 0, "stable_for_fermi_levels_eV": [4.05, 5.29], "net_spin_μB": 2, "structure": "One O lies 0.33 Å from a 4-fold site of N, with 3 Al at 1.86 to 1.89 Å and 1 Ti at 2.16 Å. One Ti lies on a 4-fold site of Al, with 3 N at 2.06 to 2.14 Å and 1 O at 2.16 Å. Those two atoms are 2.16 Å apart. Its largest moments, in μB, are 1.62 on Ti.", "energy_eV": {"HSE06": -2142.0}, "of_which_Kumagai_Oba_correction_eV": 0, "nearest_atoms": ["O 0.90 0.53 -0.27", "Ti -0.90 -0.53 0.27", "Al 2.27 -0.53 0.42", "Al 0.68 2.24 0.42", "Al 0.67 0.39 -2.13", "N -2.64 0.46 -0.22", "N -0.92 -2.52 -0.22", "N -0.92 -0.53 2.41"]}, {"method": "HSE06", "charge": -1, "stable_for_fermi_levels_eV": [5.29, 5.6], "net_spin_μB": 3, "structure": "One O lies 0.44 Å from a 4-fold site of N, with 3 Al at 1.80 to 1.91 Å and 1 Ti at 2.16 Å. One Ti lies on a 4-fold site of Al, with 3 N at 2.06 to 2.21 Å and 1 O at 2.16 Å. Those two atoms are 2.16 Å apart. Its largest moments, in μB, are 1.89 on Ti, 0.21 on Al and 0.13 on O.", "energy_eV": {"HSE06": -2136.714}, "of_which_Kumagai_Oba_correction_eV": 0.121, "nearest_atoms": ["O 0.82 0.63 -0.30", "Ti -0.82 -0.63 0.30", "Al 0.59 2.25 0.46", "Al 0.59 0.36 -2.10", "Al 2.02 -0.63 0.48", "N -1.05 -2.62 -0.22", "N -2.67 0.40 -0.16", "N -1.02 -0.56 2.50"], "next_state_found": {"method": "HSE06", "higher_by_eV": {"HSE06": 0.08}, "net_spin_μB": 3, "structure": "One O lies 0.43 Å from a 4-fold site of N, with 3 Al at 1.80 to 1.87 Å and 1 Ti at 2.17 Å. One Ti lies on a 4-fold site of Al, with 3 N at 1.98 to 2.19 Å and 1 O at 2.17 Å. Those two atoms are 2.17 Å apart. Its largest moments, in μB, are 1.79 on Ti, 0.14 on O, 0.14 on Al and 0.14 on Al."}}, {"method": "HSE06", "charge": -2, "stable_for_fermi_levels_eV": null, "net_spin_μB": 2, "structure": "One O lies between the sites, with 2 Al at 1.73 to 1.80 Å and 1 Ti at 1.98 Å. One Ti lies 0.30 Å from a 4-fold site of Al, with 1 O at 1.98 Å and 3 N at 2.09 to 2.18 Å. A 4-fold site of N is empty, 1.26 Å from the O and 1.59 Å from the Ti. Those two atoms are 1.98 Å apart. Its largest moments, in μB, are 1.41 on Ti.", "energy_eV": {"HSE06": -2131.095}, "of_which_Kumagai_Oba_correction_eV": 0.631}, {"method": "HSE06", "charge": -3, "stable_for_fermi_levels_eV": null, "net_spin_μB": 1, "structure": "One O lies between the sites, with 3 Al at 1.77 to 1.96 Å, 1 Ti at 2.01 Å and 1 N at 2.31 Å. One Ti lies 0.35 Å from a 4-fold site of Al, with 1 O at 2.01 Å, 3 N at 2.10 to 2.21 Å and 1 Al at 2.68 Å. A 4-fold site of N is empty, 1.54 Å from the O and 1.55 Å from the Ti. Those two atoms are 2.01 Å apart. Its largest moments, in μB, are 0.86 on Ti.", "energy_eV": {"HSE06": -2125.294}, "of_which_Kumagai_Oba_correction_eV": 1.516}, {"method": "HSE06", "charge": -4, "stable_for_fermi_levels_eV": null, "net_spin_μB": 2, "structure": "One O lies between the sites, with 4 Al at 1.80 to 2.15 Å and 1 Ti at 2.00 Å. One Ti lies 0.40 Å from a 4-fold site of Al, with 1 O at 2.00 Å, 3 N at 2.22 to 2.24 Å and 4 Al at 2.60 to 2.85 Å. A 4-fold site of N is empty, 1.73 Å from the O and 1.49 Å from the Ti. Those two atoms are 2.00 Å apart. Its largest moments, in μB, are 1.33 on Ti and 0.11 on Al.", "energy_eV": {"HSE06": -2118.778}, "of_which_Kumagai_Oba_correction_eV": 2.808}], "search": {"charges_tried": [-4, -3, -2, -1, 0, 1, 2, 3, 4], "r2SCAN_relaxations_in_the_small_cell": 490, "r2SCAN_relaxations_in_the_main_cell": 63, "HSE06_relaxations": 26}, "host_crystal": {"lattice": "relaxed in r²SCAN", "primitive_cell_Å": ["3.1066 0.0000 0.0000", "-1.5533 2.6904 0.0000", "0.0000 0.0000 4.9785"], "atoms_Å": ["Al 0.0000 1.7936 0.0010", "Al 1.5533 0.8968 2.4902", "N 0.0000 1.7936 1.9008", "N 1.5533 0.8968 4.3900"], "static_permittivity_in_r2SCAN_xx_yy_zz": [7.7, 7.7, 9.1], "supercells": {"small": {"atoms": 72, "nearest_image_Å": 9.6}, "main": {"atoms": 160, "nearest_image_Å": 12.4, "matrix": [[-4, 0, 0], [1, -2, 2], [2, 5, 0]], "k_point": [0.188, 0.145, 0.25]}, "large": {"atoms": 320, "nearest_image_Å": 15.9}}}, "run_times": ["search of many r²SCAN relaxations, four at a time, in the small cell, 13 runs (72 atoms): 347 to 1,298 s each on 16 vCPUs (AMD EPYC, Intel Xeon).", "r²SCAN relaxation, in the main cell, 70 runs: 26 to 268 s each on 8 vCPUs (AMD EPYC, Intel Xeon).", "HSE06 band edges, in the primitive cell (4 atoms): 8 s on 32 vCPUs (AMD EPYC).", "r²SCAN band edges, in the primitive cell, 2 runs (4 atoms): 6 to 10 s each on 32 vCPUs (AMD EPYC).", "HSE06 relaxation, in the main cell, 27 runs: 5 to 15 s each on one H100.", "r²SCAN relaxation, in the large cell: 29 s on 32 vCPUs (AMD EPYC).", "r²SCAN relaxation, in the large cell, 5 runs: 5 to 9 s each on one H100.", "PBE0 relaxation, in the main cell, 6 runs: 4 to 8 s each on one H100.", "PBE0 band edges, in the primitive cell (4 atoms): 9 s on 32 vCPUs (AMD EPYC)."]}